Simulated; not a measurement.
{"series": "Capture at the levels of Al_Si–O_N in β-Si₃N₄", "what_changes": "the charge", "about": "These values are gathered from the members' own records, and the series may have further members that aren't given here. A pair of members is compared in the methods that have both. The methods disagree on it if two put it in opposite orders, each by more than any stated margin, and it's otherwise too close to tell if one is within that margin. Signs are counted likewise. A percentage is null where the mean size is within the margin. Agreement between methods doesn't show that they're right.", "quantities": [{"quantity": "the level above the valence band, in eV", "methods_and_checks": ["DFT, in supercells of 120 to 224 sites, with the screened hybrid HSE06, r²SCAN with 1/ε∞ of exact exchange (DD-r²SCAN), the middle-range hybrid HISS and plain r²SCAN. Each has its own band edges and its own curves, along the line between the two charges' minima. A small v is a vacancy. HSE06's levels passed their lab check, missing 55 measured ones, mostly in Si, Ge and GaN, by 0.13 eV on average (10% of the gap), while HISS's and r²SCAN's failed it. HSE06's differences within a host missed by 0.14 eV, nearly their own mean size, its only three in oxides were about 0.4 eV too shallow, and no gate oxide or silicon nitride was checked."], "members": [{"member": "(0/-1)", "note": "It lies on site 1 of N's 2 kinds (3 Si at a mean 1.73 Å in the crystal). -1 is never the stable charge. Its own record has further notes.", "HSE06": 5.3, "DD-r²SCAN": 5.81, "HISS": 5.89, "r²SCAN": 4.57}, {"member": "(-1/-2)", "note": "It lies on site 1 of N's 2 kinds (3 Si at a mean 1.73 Å in the crystal). -1 is never the stable charge. Its own record has further notes.", "HSE06": 4.14, "DD-r²SCAN": 4.89, "HISS": 4.85, "r²SCAN": 3.6}], "agreement": {"margin": 0.03, "all methods": {"on_each_member's_sign": {"disagree": 0}, "on_each_pair's_order": {"disagree": 0}}, "DD-r²SCAN against HSE06": {"on_each_member's_sign": {"disagree": 0}, "on_each_pair's_order": {"disagree": 0}, "mean_difference": 0.63, "mean_absolute_difference_as_percent_of_the_mean_size": 13.3, "mean_absolute_difference_in_changes_between_members_as_percent_of_their_mean_size": 20.7}, "HISS against HSE06": {"on_each_member's_sign": {"disagree": 0}, "on_each_pair's_order": {"disagree": 0}, "mean_difference": 0.65, "mean_absolute_difference_as_percent_of_the_mean_size": 13.8, "mean_absolute_difference_in_changes_between_members_as_percent_of_their_mean_size": 10.3}, "r²SCAN against HSE06": {"on_each_member's_sign": {"disagree": 0}, "on_each_pair's_order": {"disagree": 0}, "mean_difference": -0.635, "mean_absolute_difference_as_percent_of_the_mean_size": 13.5, "mean_absolute_difference_in_changes_between_members_as_percent_of_their_mean_size": 16.4}}}, {"quantity": "the mean of the two charges' relaxation energies, in eV", "methods_and_checks": ["DFT, in supercells of 120 to 224 sites, with the screened hybrid HSE06, r²SCAN with 1/ε∞ of exact exchange (DD-r²SCAN), the middle-range hybrid HISS and plain r²SCAN. Each has its own band edges and its own curves, along the line between the two charges' minima. A small v is a vacancy. These missed their lab check: 20 in HSE06, mostly in GaN, were too large by 0.17 eV on average (53% of their mean), as an offset and not a factor, though changes within a host were good to 28%."], "members": [{"member": "(0/-1)", "note": "It lies on site 1 of N's 2 kinds (3 Si at a mean 1.73 Å in the crystal). -1 is never the stable charge. Its own record has further notes. HSE06's, DD-r²SCAN's, HISS's and r²SCAN's rest on an extended curve."}, {"member": "(-1/-2)", "note": "It lies on site 1 of N's 2 kinds (3 Si at a mean 1.73 Å in the crystal). -1 is never the stable charge. Its own record has further notes.", "HSE06": 1.31, "DD-r²SCAN": 1.35, "HISS": 1.39, "r²SCAN": 1.26}]}, {"quantity": "the classical barrier to capturing an electron, in eV, where the level is in the gap and the curves give one under 2.5", "methods_and_checks": ["DFT, in supercells of 120 to 224 sites, with the screened hybrid HSE06, r²SCAN with 1/ε∞ of exact exchange (DD-r²SCAN), the middle-range hybrid HISS and plain r²SCAN. Each has its own band edges and its own curves, along the line between the two charges' minima. A small v is a vacancy. These missed their lab check: half of 16 in HSE06 were 0.12 to 2.3 eV where the measured activation energy is under 0.09, so a high one doesn't show that the real capture is slow."], "members": [{"member": "(0/-1)", "note": "It lies on site 1 of N's 2 kinds (3 Si at a mean 1.73 Å in the crystal). -1 is never the stable charge. Its own record has further notes. HSE06's, DD-r²SCAN's, HISS's and r²SCAN's rest on an extended curve."}, {"member": "(-1/-2)", "note": "It lies on site 1 of N's 2 kinds (3 Si at a mean 1.73 Å in the crystal). -1 is never the stable charge. Its own record has further notes.", "HSE06": 0.02, "DD-r²SCAN": 0.09, "HISS": 0.02, "r²SCAN": 0.0}]}, {"quantity": "the classical barrier to capturing a hole, in eV, where the level is in the gap and the curves give one under 2.5", "methods_and_checks": ["DFT, in supercells of 120 to 224 sites, with the screened hybrid HSE06, r²SCAN with 1/ε∞ of exact exchange (DD-r²SCAN), the middle-range hybrid HISS and plain r²SCAN. Each has its own band edges and its own curves, along the line between the two charges' minima. A small v is a vacancy. These missed their lab check: half of 16 in HSE06 were 0.12 to 2.3 eV where the measured activation energy is under 0.09, so a high one doesn't show that the real capture is slow."], "members": [{"member": "(0/-1)", "note": "It lies on site 1 of N's 2 kinds (3 Si at a mean 1.73 Å in the crystal). -1 is never the stable charge. Its own record has further notes."}, {"member": "(-1/-2)", "note": "It lies on site 1 of N's 2 kinds (3 Si at a mean 1.73 Å in the crystal). -1 is never the stable charge. Its own record has further notes. HSE06's and r²SCAN's rest on an extended curve."}]}]}